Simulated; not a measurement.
{"formula": "C6H13HgNO2Se", "space_group": "P2_1", "property": "relaxed structure and formation energy", "method": {"name": "r²SCAN+rVV10", "program": "dft", "known_error": "On molecular and organic crystals with hydrogen in our tests, none with a Hubbard U, it put 14 formation energies 0.1 eV per atom below their measured enthalpies, and made volumes 5% too small, on average. Its competing phases and elements may have used any of our builds. Put on one zero, their energies agreed within 0.13 meV per atom in nine of ten, but about one magnetic run in fifty ended in another state."}, "notes": ["The values with spin–orbit coupling rest on a further run, with no atom moved. All the others leave it out.", "The hull is built from a list of measured and predicted phases of these elements, in the same method. Most of those were relaxed by a learned potential and then loosely by DFT, which in a few left the potential's cell as it was.", "The formation energy leaves out zero-point energy, which matters with so much hydrogen, and in our tests those of compounds rich in N–H bonds lay 0.06 to 0.19 eV per atom below their measured enthalpies.", "The cohesive energy is relative to free atoms, and not to free molecules.", "An organic compound can lie far above the hull and still keep, since its bonds change only over high barriers.", "The groups are judged by their atoms' distances, and leave out bonds to metals.", "A label such as H1 counts that element's sites, in the structure's order.", "In a crystal of molecules, the gap in r²SCAN+rVV10 was typically 35 to 45% narrower than by G₀W₀ in our tests."], "values": {"formation_energy_eV_per_atom": -0.267, "energy_above_hull_meV_per_atom": 165, "cohesive_energy_eV_per_atom": 4.04, "band_gap_eV": 3.84, "gap_is_direct": true, "least_direct_gap_eV": 3.84, "density_g_per_cm3": 2.76, "volume_Å3_per_atom": 10.28, "magnetic_order": "none", "formation_energy_with_spin_orbit_eV_per_atom": -0.268, "band_gap_with_spin_orbit_eV": 3.8, "least_direct_gap_with_spin_orbit_eV": 3.81, "covalent_groups_of_non_metals_per_formula_unit": {"C5H10NO2Se": 1, "CH3": 1}, "dimensions_of_bonding": 0, "is_polar": true, "nearest_neighbours_Å": {"N–H": 1.03, "H–C": 1.09, "C–O": 1.26, "C–Se": 1.95, "Hg–C": 2.07}, "neighbours": {"N": "2 H at 1.03 and 1.04 Å (107° apart), 1 C at 1.47 Å and 1 Hg at 2.16 Å (C–N–Hg 117°)", "H1, H3, H4, H5, H6, H8, H9, H10, H11, H12 and H13": "1 C at 1.09 to 1.10 Å", "H2": "1 N at 1.03 Å, facing 1 O at 1.84 Å (N–H···O 166°)", "H7": "1 N at 1.04 Å, facing 1 O at 1.73 Å (N–H···O 175°)", "Hg": "1 C at 2.07 Å, 1 N at 2.16 Å (C–Hg–N 174°) and 2 O at 2.63 and 2.66 Å [HgCNO₂, with angles of 69 to 174°]", "C1": "2 H at 1.09 and 1.10 Å (107° apart) and 2 C at 1.52 and 1.53 Å (C–C–C 114°)", "C2": "3 H at 1.09 Å and 1 Hg at 2.07 Å", "C3": "2 H at 1.09 Å (108° apart), 1 C at 1.52 Å and 1 Se at 1.96 Å (C–C–Se 112°)", "C4": "2 O at 1.26 Å (125° apart) and 1 C at 1.53 Å", "C5": "1 H at 1.10 Å, 1 N at 1.47 Å and 2 C at 1.53 Å", "C6": "3 H at 1.09 Å and 1 Se at 1.95 Å", "O1 and O2": "1 C at 1.26 Å and 1 Hg at 2.63 to 2.66 Å (C–O–Hg 107 to 117°)", "Se": "2 C at 1.95 and 1.96 Å (97° apart)"}, "lowest_mixture_of_other_formulas": [{"formula": "CH4", "space_group": "I-43m", "share_of_atoms": 0.312, "formation_energy_eV_per_atom": -0.258, "structure_is_from": "the Materials Project"}, {"formula": "NH3·H2O", "space_group": "Pbca", "share_of_atoms": 0.292, "formation_energy_eV_per_atom": -0.675}, {"formula": "C", "share_of_atoms": 0.188}, {"formula": "H2O", "space_group": "R-3", "share_of_atoms": 0.125, "formation_energy_eV_per_atom": -1.067, "structure_is_from": "the Materials Project"}, {"formula": "HgSe", "space_group": "P3_221", "share_of_atoms": 0.083, "formation_energy_eV_per_atom": -0.254, "structure_is_from": "the Materials Project"}], "energy_above_that_mixture_meV_per_atom": 165}, "measured": ["The calculation began from the structure of COD 7001687 (Khan et al., Dalton Transactions, 2009, doi:10.1039/b903863a).", "Measured: volume 11.13 Å³/atom (293 K, diffraction)."], "structure": {"cell": {"a": 6.581, "b": 5.794, "c": 12.942, "beta": 89.54}, "sites": [["N", "2a", 0.2171, -0.005, 0.4709], ["H", "2a", 0.0638, 0.1847, 0.3031], ["H", "2a", 0.0648, 0.9868, 0.4544], ["H", "2a", 0.1587, 0.8812, 0.8273], ["H", "2a", 0.2511, 0.8162, 0.2615], ["H", "2a", 0.1185, 0.1854, 0.8203], ["H", "2a", 0.2603, 0.432, 0.0988], ["H", "2a", 0.2791, 0.8358, 0.4515], ["H", "2a", 0.2776, 0.346, 0.2638], ["H", "2a", 0.2667, 0.3228, 0.9713], ["H", "2a", 0.3704, 1.074, 0.824], ["H", "2a", 0.4651, 0.9799, 0.2231], ["H", "2a", 0.4784, 0.1365, 0.4044], ["H", "2a", 0.4776, 0.2721, 0.0533], ["Hg", "2a", 0.2271, 0.0338, 0.6367], ["C", "2a", 0.2302, 0.1828, 0.2985], ["C", "2a", 0.2168, 0.0434, 0.7963], ["C", "2a", 0.2994, 0.9832, 0.2309], ["C", "2a", 0.2993, 0.4155, 0.4584], ["C", "2a", 0.3157, 0.1764, 0.4084], ["C", "2a", 0.313, 0.2899, 0.0504], ["O", "2a", 0.2113, 0.4388, 0.5445], ["O", "2a", 0.3802, 0.5779, 0.408], ["Se", "2a", 0.1836, 1.0007, 0.0918]], "relaxed_in": "r²SCAN+rVV10", "before_relaxation": {"source": "a measured one from the Crystallography Open Database", "space_group": "P2_1", "cell": {"a": 6.872, "b": 5.835, "c": 13.329, "beta": 90.41}, "sites": [["N", "2a", 0.2159, 0, 0.4721], ["H", "2a", 0.088, 0.1886, 0.3068], ["H", "2a", 0.0888, 0.9952, 0.4554], ["H", "2a", 0.1201, 0.9698, 0.807], ["H", "2a", 0.2405, 0.8432, 0.2735], ["H", "2a", 0.2506, 0.1901, 0.8082], ["H", "2a", 0.2635, 0.384, 0.0865], ["H", "2a", 0.2676, 0.8634, 0.4558], ["H", "2a", 0.2714, 0.3212, 0.2689], ["H", "2a", 0.2938, 0.2583, 0.9838], ["H", "2a", 0.3473, 0.9468, 0.8072], ["H", "2a", 0.4251, 0.9747, 0.2367], ["H", "2a", 0.4511, 0.1446, 0.4038], ["H", "2a", 0.4508, 0.2361, 0.0692], ["Hg", "2a", 0.2378, 0.0401, 0.6294], ["C", "2a", 0.229, 0.1828, 0.3026], ["C", "2a", 0.239, 0.0362, 0.7835], ["C", "2a", 0.284, 0.9812, 0.2401], ["C", "2a", 0.2947, 0.4194, 0.4576], ["C", "2a", 0.3124, 0.1821, 0.4082], ["C", "2a", 0.314, 0.2482, 0.055], ["O", "2a", 0.2017, 0.4394, 0.5373], ["O", "2a", 0.3793, 0.5769, 0.4122], ["Se", "2a", 0.1814, 0.9828, 0.1064]]}}, "notes_on_the_results": {"notes": ["DFT reaches this structure both by itself and after a learned potential has taken the relaxation's first steps. No distortion of lower symmetry was looked for, except any that an order of spins or orbitals brings, so the crystal may be unstable against one.", "Its volume ends 8% smaller than in the measured structure from which it began. The calculation leaves out thermal and zero-point expansion.", "The strongest bonds, judged by their lengths, form separate HgC₆O₂NH₁₃Se groups, and the shortest contact between those is H–O at 1.73 Å. Between atoms other than H it is Hg–O at 2.66 Å.", "The formation energy is relative to N₂ molecules, H₂ molecules, solid Hg, graphite, O₂ molecules and trigonal Se.", "The HgSe in the mixture lies 24 meV per atom below its usual form, which is in space group F-43m (COD 9000047).", "No moments survive from a start with parallel spins.", "The band gap is direct, at a point near k = (0, 0.32, 0). The conduction bands are as low at a point near k = (0.27, 0.02, −0.32), to within 0.01 eV. Here k is in the reciprocal axes of the conventional cell."]}, "run_times": {"relaxation_and_ground_state": ["The learned potential PET-MAD, first guess at the structure, which DFT may not use (48 atoms): 29 s on 4 vCPUs (AMD EPYC).", "r²SCAN+rVV10 single point, 3 runs (48 atoms, 18 k-points): from 15 s (spin-polarised) to 24 s on 16 vCPUs (Intel Xeon), summing to 54 s.", "r²SCAN+rVV10 relaxation, 3 runs (48 atoms): from 21 s (80 k-points, 2 steps) to 44 s (18 k-points, 17 steps) on 16 vCPUs (Intel Xeon), summing to 89 s.", "r²SCAN+rVV10 single point with band energies, 3 runs (48 atoms, 24 k-points): from 11 s (bands at 26 k-points) to 32 s (bands at 57 k-points) on 16 vCPUs, summing to 55 s.", "r²SCAN+rVV10+SOC single point with band energies (48 atoms, 18 k-points, bands at 16 k-points): 62 s on 16 vCPUs (Intel Xeon).", "Together these used 71 vCPU-minutes."]}}